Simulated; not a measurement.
{"material": "amorphous Al₂Zr₂O₇ on GaN", "family": "amorphous insulators on GaN and silicon carbide", "design": {"channel": "GaN", "host": "Zr", "guest": "Al", "share": 0.5, "nitrogen": 0}, "what": "one cell of amorphous Al₂Zr₂O₇", "formula": "Al20Zr20O70", "method": "Quenched from the melt with the learned potential PET-MAD, which also gave the vibrations, and relaxed with its cell in r²SCAN (our DFT code). The gap with vibrations is from one snapshot, so its difference from the gap at rest is noisy. A gap is at Γ. It passes over one filled level for every 20 anions, and up to as many empty ones that are spread over fewer than ten atoms. The optical permittivity is from r²SCAN in VASP.", "check_against_measurements": {"summary": "Barriers for holes were compared with 18 photoemission values from three groups, mostly of simple oxides on GaN. A change of insulator within one group's values was 0.63 eV off, against 1.03 eV for predicting no change, but among the metal oxides alone it was hardly better than predicting no change. Barriers for electrons failed the same check (1.6 eV off, no better than no change), and oxynitrides, the interface's own dipole and the other properties are unchecked.", "properties": {"barrier for holes": {"bar": "missed, with an error in a change of 0.63 eV, where 0.5 was allowed and predicting no change gives 1.03", "least_change_taken_as_resolved": "0.65 eV"}}, "failed": {"barrier for electrons": "an error in a change of 1.63 eV, against a bar of 0.50 and 1.60 for predicting no change"}}, "known_limit": "Against 12 measured cases on GaN and SiC, ten of this method's conduction edges were within about 0.8 eV, as often high as low. MgO's was about 3 eV too low, and that of an oxide of Al and Ti 1.5 eV too high. So a change in the barrier for electrons between insulators was no better than predicting none.", "caveats": ["By our own rule, a cell is partly crystallised if its cations' strongest Bragg peak is over half a perfect crystal's. Glassy ones have 0.15 to 0.4 of it, and some lie between.", "The hybrid's gaps of these glasses can miss those of real films by about 2 eV either way. Silica's is 9.9 eV against a measured 8.9 (Afanas'ev and Stesmans, 2000), and MgO's barriers on GaN are 2.3 eV for holes and 0.1 for electrons, against a measured 1.2 and 2.8 (Supardan and colleagues, 2019)."], "quench_ps": 14.1, "partly_crystallised": false, "density_g_cm3": 4.307, "optical_permittivity_zz": 3.628, "gap_ev": {"r2scan": 4.107, "hse06": 5.213, "dielectric_dependent_pbe0": 6.231, "dielectric_dependent_pbe0_with_vibrations": 6.466}, "cations": {"Al": {"anions_around": 4.45, "median_bond_angstrom": 1.806}, "Zr": {"anions_around": 6.75, "median_bond_angstrom": 2.164}}, "largest_force_left_ev_angstrom": 0.043, "structure_from_learned_potential": {"lattice_angstrom": [[11.041, 0.0, 0.0], [0.0, 11.041, 0.0], [0.0, 0.0, 11.041]], "sites_fractional": [["Al", 0.862, 0.4764, 0.4192], ["O", 0.3898, 0.5803, 0.7551], ["O", 0.0517, 0.2258, 0.9147], ["Zr", 0.3527, 0.3393, 0.4485], ["O", 0.1719, 0.4404, 0.0273], ["Zr", 0.8201, 0.8999, 0.119], ["O", 0.7203, 0.0366, 0.7449], ["O", 0.3042, 0.981, 0.4806], ["Zr", 0.8147, 0.4277, 0.1421], ["O", 0.8967, 0.0537, 0.544], ["O", 0.5213, 0.9832, 0.9116], ["O", 0.7814, 0.9855, 0.2898], ["O", 0.1331, 0.0425, 0.6563], ["Zr", 0.1667, 0.2255, 0.7568], ["O", 0.5887, 0.6885, 0.6123], ["Al", 0.9634, 0.1867, 0.0503], ["O", 0.7818, 0.7045, 0.115], ["Zr", 0.6154, 0.1309, 0.5907], ["O", 0.0705, 0.1382, 0.4194], ["O", 0.0142, 0.1386, 0.2012], ["Zr", 0.5819, 0.6888, 0.077], ["O", 0.4724, 0.1812, 0.4468], ["O", 0.3488, 0.31, 0.815], ["Zr", 0.8061, 0.6742, 0.9173], ["O", 0.7053, 0.5289, 0.0076], ["Al", 0.6782, 0.9889, 0.892], ["O", 0.7565, 0.5087, 0.5409], ["Al", 0.7396, 0.4217, 0.678], ["O", 0.4236, 0.803, 0.0729], ["Zr", 0.505, 0.9779, 0.1027], ["O", 0.6297, 0.3635, 0.1244], ["O", 0.9253, 0.5473, 0.0157], ["Zr", 0.5844, 0.5895, 0.422], ["Al", 0.9485, 0.6769, 0.1378], ["Zr", 0.9844, 0.7652, 0.661], ["O", 0.2983, 0.1425, 0.2711], ["Al", 0.5444, 0.6239, 0.751], ["Al", 0.1434, 0.5848, 0.5218], ["O", 0.236, 0.8175, 0.2512], ["O", 0.1706, 0.3382, 0.321], ["O", 0.9899, 0.3514, 0.1192], ["O", 0.6823, 0.276, 0.6529], ["Al", 0.012, 0.9165, 0.932], ["O", 0.152, 0.6781, 0.6504], ["O", 0.2374, 0.4626, 0.518], ["Zr", 0.9883, 0.4052, 0.9024], ["Al", 0.4286, 0.4765, 0.1599], ["O", 0.5487, 0.1634, 0.1847], ["O", 0.0173, 0.2631, 0.6583], ["O", 0.6282, 0.9534, 0.5056], ["Al", 0.0556, 0.0201, 0.5237], ["Al", 0.3976, 0.2234, 0.1555], ["O", 0.491, 0.9617, 0.298], ["Al", 0.1427, 0.1809, 0.2833], ["O", 0.1079, 0.6535, 0.1344], ["O", 0.7586, 0.8595, 0.9315], ["Al", 0.673, 0.8065, 0.5508], ["O", 0.7046, 0.1833, 0.4307], ["O", 0.1409, 0.422, 0.7954], ["O", 0.7252, 0.4557, 0.32], ["O", 0.1542, 0.6615, 0.3864], ["Zr", 0.6127, 0.2961, 0.3209], ["Zr", 0.3114, 0.9905, 0.6589], ["O", 0.6343, 0.853, 0.1674], ["O", 0.968, 0.9138, 0.7713], ["O", 0.9622, 0.8112, 0.2365], ["O", 0.9315, 0.0259, 0.0144], ["O", 0.5194, 0.4171, 0.4611], ["Zr", 0.8699, 0.1427, 0.356], ["Al", 0.0904, 0.8027, 0.3322], ["O", 0.9168, 0.3215, 0.409], ["O", 0.6745, 0.7562, 0.397], ["O", 0.7762, 0.2362, 0.2226], ["O", 0.8553, 0.425, 0.7895], ["O", 0.5424, 0.5832, 0.2222], ["Zr", 0.0753, 0.3302, 0.5106], ["O", 0.816, 0.83, 0.6162], ["Al", 0.641, 0.9082, 0.3382], ["Al", 0.6839, 0.206, 0.077], ["O", 0.695, 0.0454, 0.0473], ["Al", 0.8479, 0.98, 0.675], ["O", 0.5915, 0.2303, 0.9316], ["Al", 0.278, 0.6931, 0.7548], ["O", 0.3729, 0.1021, 0.0499], ["O", 0.8232, 0.2723, 0.0067], ["O", 0.2461, 0.2451, 0.5702], ["O", 0.3368, 0.832, 0.7245], ["Zr", 0.4276, 0.1486, 0.8752], ["O", 0.2317, 0.658, 0.9047], ["O", 0.9171, 0.658, 0.7739], ["Zr", 0.2356, 0.7685, 0.0553], ["O", 0.398, 0.3484, 0.0463], ["O", 0.9334, 0.54, 0.2584], ["O", 0.0014, 0.5136, 0.5093], ["O", 0.2991, 0.5545, 0.2161], ["Zr", 0.114, 0.4773, 0.1917], ["O", 0.4567, 0.5485, 0.0068], ["O", 0.4246, 0.347, 0.2668], ["Al", 0.3018, 0.6812, 0.3186], ["O", 0.4208, 0.66, 0.4171], ["O", 0.2673, 0.0854, 0.8222], ["Al", 0.3918, 0.0554, 0.3772], ["O", 0.6121, 0.694, 0.8812], ["O", 0.053, 0.8658, 0.4781], ["O", 0.4663, 0.0952, 0.6935], ["Zr", 0.2925, 0.4667, 0.8989], ["O", 0.6153, 0.4791, 0.7703], ["O", 0.9521, 0.7835, 0.0012], ["Zr", 0.5789, 0.4124, 0.9432], ["O", 0.163, 0.9017, 0.9734]]}, "structure_after_r2scan": {"lattice_angstrom": [[11.084, -0.066, -0.031], [-0.066, 11.153, 0.043], [-0.031, 0.043, 10.866]], "sites_fractional": [["Al", 0.863, 0.4748, 0.4196], ["O", 0.3893, 0.5803, 0.7529], ["O", 0.0512, 0.2291, 0.9157], ["Zr", 0.3552, 0.3411, 0.4519], ["O", 0.1677, 0.4462, 0.0235], ["Zr", 0.82, 0.8985, 0.1206], ["O", 0.7227, 0.0356, 0.7442], ["O", 0.3015, 0.9845, 0.4781], ["Zr", 0.8136, 0.427, 0.1408], ["O", 0.8979, 0.0502, 0.5424], ["O", 0.5215, 0.9841, 0.9091], ["O", 0.7822, 0.9862, 0.2902], ["O", 0.1332, 0.0432, 0.6574], ["Zr", 0.1662, 0.2238, 0.7575], ["O", 0.5907, 0.686, 0.6117], ["Al", 0.9595, 0.187, 0.048], ["O", 0.7803, 0.7046, 0.1164], ["Zr", 0.6179, 0.1295, 0.5924], ["O", 0.0706, 0.1394, 0.4186], ["O", 0.0123, 0.1411, 0.1994], ["Zr", 0.5817, 0.6904, 0.0774], ["O", 0.4737, 0.1827, 0.4467], ["O", 0.3493, 0.3097, 0.8155], ["Zr", 0.8064, 0.674, 0.9162], ["O", 0.7062, 0.5277, 0.0066], ["Al", 0.6779, 0.9872, 0.8921], ["O", 0.7579, 0.5091, 0.5408], ["Al", 0.7385, 0.4212, 0.6783], ["O", 0.4252, 0.8025, 0.073], ["Zr", 0.5046, 0.9779, 0.1019], ["O", 0.6294, 0.3622, 0.1239], ["O", 0.9245, 0.5496, 0.0158], ["Zr", 0.5843, 0.5896, 0.4219], ["Al", 0.9475, 0.6773, 0.1396], ["Zr", 0.9873, 0.7664, 0.6603], ["O", 0.2972, 0.1443, 0.2693], ["Al", 0.5442, 0.621, 0.7503], ["Al", 0.1431, 0.5816, 0.5251], ["O", 0.2387, 0.8155, 0.252], ["O", 0.17, 0.3375, 0.3172], ["O", 0.988, 0.354, 0.118], ["O", 0.6794, 0.2767, 0.6554], ["Al", 0.0123, 0.9167, 0.9332], ["O", 0.1521, 0.6767, 0.6523], ["O", 0.2381, 0.4632, 0.5143], ["Zr", 0.9911, 0.4083, 0.9013], ["Al", 0.4256, 0.4776, 0.1615], ["O", 0.5476, 0.1652, 0.186], ["O", 0.0177, 0.2586, 0.656], ["O", 0.631, 0.9517, 0.5076], ["Al", 0.056, 0.0206, 0.523], ["Al", 0.3978, 0.2243, 0.1546], ["O", 0.4915, 0.9643, 0.2992], ["Al", 0.1424, 0.1824, 0.2808], ["O", 0.1064, 0.6547, 0.135], ["O", 0.7547, 0.8585, 0.9325], ["Al", 0.6736, 0.8054, 0.5514], ["O", 0.7055, 0.1818, 0.4322], ["O", 0.1421, 0.4203, 0.7901], ["O", 0.727, 0.4534, 0.3188], ["O", 0.1538, 0.6626, 0.3897], ["Zr", 0.6132, 0.2952, 0.322], ["Zr", 0.3091, 0.9907, 0.6586], ["O", 0.6342, 0.854, 0.1687], ["O", 0.9688, 0.9131, 0.771], ["O", 0.9629, 0.8107, 0.2388], ["O", 0.9307, 0.0251, 0.0132], ["O", 0.5212, 0.4185, 0.4651], ["Zr", 0.87, 0.1431, 0.3567], ["Al", 0.0931, 0.803, 0.3334], ["O", 0.9164, 0.3212, 0.4092], ["O", 0.6732, 0.7571, 0.3958], ["O", 0.7748, 0.2359, 0.2228], ["O", 0.8567, 0.4264, 0.7879], ["O", 0.542, 0.5815, 0.2231], ["Zr", 0.0765, 0.33, 0.5091], ["O", 0.8166, 0.827, 0.6174], ["Al", 0.641, 0.9092, 0.3384], ["Al", 0.6827, 0.2055, 0.0763], ["O", 0.6937, 0.0464, 0.0475], ["Al", 0.8478, 0.9761, 0.6744], ["O", 0.5885, 0.2334, 0.9324], ["Al", 0.2801, 0.6935, 0.7542], ["O", 0.3761, 0.1025, 0.0489], ["O", 0.8213, 0.2704, 0.0052], ["O", 0.2466, 0.2464, 0.5716], ["O", 0.3357, 0.8328, 0.7245], ["Zr", 0.4292, 0.1488, 0.8714], ["O", 0.2353, 0.6566, 0.9055], ["O", 0.9222, 0.6587, 0.7758], ["Zr", 0.2364, 0.7675, 0.0554], ["O", 0.3918, 0.351, 0.0481], ["O", 0.9334, 0.5403, 0.2599], ["O", 0.0026, 0.5097, 0.5105], ["O", 0.2977, 0.5558, 0.2162], ["Zr", 0.1113, 0.4785, 0.1915], ["O", 0.4575, 0.5478, 0.0064], ["O", 0.4259, 0.3477, 0.2683], ["Al", 0.3011, 0.6796, 0.3213], ["O", 0.4215, 0.6586, 0.4191], ["O", 0.2676, 0.086, 0.8236], ["Al", 0.3925, 0.0586, 0.3762], ["O", 0.6117, 0.6917, 0.8808], ["O", 0.0556, 0.867, 0.48], ["O", 0.4652, 0.0937, 0.6904], ["Zr", 0.2929, 0.4653, 0.8971], ["O", 0.6142, 0.4785, 0.7689], ["O", 0.9493, 0.7846, 0.0011], ["Zr", 0.5774, 0.4135, 0.9446], ["O", 0.1625, 0.8995, 0.9741]]}, "run_times": ["r²SCAN and HSE06 on the channel's crystal in our DFT code (4 atoms): 11 s on 16 vCPUs (Intel Xeon).", "melt, quench and vibrations of the glass with PET-MAD, 6 runs (110 atoms): 1,083 to 4,447 s each on 4 vCPUs (AMD EPYC, Intel Xeon).", "r²SCAN relaxation of the glass in our DFT code, 6 runs (110 atoms): 102 to 348 s each on 16 vCPUs (AMD EPYC, Intel Xeon).", "levels of the glass in our DFT code, once with HSE06 and twice with dielectric-dependent PBE0, 6 runs (110 atoms): 188 to 1,112 s each on 16 vCPUs (AMD EPYC, Intel Xeon).", "melt and quench of the insulator on the channel with PET-MAD, 10 runs (287 atoms): 659 to 1,828 s each on 16 vCPUs (AMD EPYC, Intel Xeon).", "r²SCAN relaxation of the stack in our DFT code, 10 runs (377 atoms): 297 to 1,353 s each on 16 vCPUs (AMD EPYC, Intel Xeon)."]}